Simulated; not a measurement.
{"formula": "La2O3", "space_group": "P-3m1", "property": "point defect", "of": {"defect": "Ir on La's site"}, "method": {"name": "DD-RSH-CAM supercell at one k-point, with the atoms relaxed from where r²SCAN left them after a search in PBEsol, and corrected for its size, with r²SCAN's changes of energy in a larger supercell of 120 atoms", "program": "VASP 6.6.1, with our DFT code for the band gap and the permittivities, and pydefect 0.10.1 for the correction", "known_error": "Only four levels of V to Ni in semiconductors were checked, which were 0.5 eV from measured ones on average and up to 1.2; those tests had no larger supercell, no relaxation in the hybrid and no 4d or 5d guest. This method failed a later check on impurities of many sorts, though it would have passed without the cases in Ge. It missed 6 of 24 measured levels, and we allowed at most a fifth. With each missed one put at a band edge, it was off by 19% of the gap on average, and a guess of mid-gap by 28%. That leaves out 82 more, which it hadn't settled or hadn't been run for. Of the 17 in hosts other than Ge it missed 3, and was off by 14%, against that guess's 25%."}, "notes": ["Charges from +4 to −2 were calculated, in a supercell of 60 atoms whose images lie 10.0 Å apart. There, at one mean-value k-point, away from Γ, VASP relaxed 35 defect structures with PBEsol, and then, with r²SCAN, the best at each charge that the defect held. A relaxation stops, often at its first step in the second functional, once it is predicted to gain under 4 meV more in the first or 8 meV in the second, and that gain is counted. One that runs out of steps may have up to 50 meV left. The size correction (after Kumagai and Oba) uses a static permittivity of 26 to 27 by axis.", "Where Ir has a partly filled d or f shell, its levels are less sure, since its starting structures and spins come from semilocal functionals, and a hybrid too can misplace such a shell. Much of the conduction-band bottom lies on La, whose 4f levels r²SCAN misplaces, so the defect's levels are less sure than usual.", "Spin–orbit coupling is left out, though it is strong in the 5d shell of Ir, so any level or spin that involves that shell is less sure.", "The remaining notes are on the crystal's structure and ground state.", "The gap in r²SCAN is typically 20 to 30% too narrow, by our tests."], "caution": "Some of these results are doubtful; see the notes after them.", "structure": {"cell": {"a": 3.935, "c": 6.126}, "sites": [["La", "2d", "1/3", "2/3", 0.2461], ["O", "1a", 0, 0, 0], ["O", "2d", "1/3", "2/3", 0.6461]], "relaxed_in": "r²SCAN", "starting_structure": "a calculated one from the Materials Project"}, "values": {"host_band_gap_eV": 6.29, "stable_charges": null, "transition_levels": [{"charges": "+4/+3", "above_valence_band_eV": null, "below_conduction_band_eV": null}, {"charges": "+3/+2", "above_valence_band_eV": 1.65, "below_conduction_band_eV": 4.64}, {"charges": "+2/0", "above_valence_band_eV": 2.45, "below_conduction_band_eV": 3.84}, {"charges": "0/-1", "above_valence_band_eV": 3.29, "below_conduction_band_eV": 3.0}, {"charges": "-1/-2", "above_valence_band_eV": 3.92, "below_conduction_band_eV": 2.37}]}, "ground_state": {"method": "r²SCAN", "program": "our DFT code", "energy_above_hull_meV_per_atom": 0, "magnetic_order": "none"}, "notes_on_the_results": {"notes": ["VASP then relaxed the perfect cell and seven of the defect's structures in DD-RSH-CAM, on the same lattice. The perfect cell's atoms moved by up to 0.01 Å, which gained 0.04 eV, and the defect's structures were given the same moves beforehand. The valence-band top is the perfect cell's highest level, moved by r²SCAN's step from its k-point to the true top. The gap of 6.29 eV is DD-RSH-CAM's by our DFT code on r²SCAN's structure, less the 0.03 eV by which relaxing narrowed it at the cell's k-point. DD-RSH-CAM's share of exact exchange falls from 100% at short range to 22% at long range, which is the inverse of the crystal's electronic permittivity, and is half way between at 0.3 Å.", "With r²SCAN, VASP also relaxed the states that are stable or nearly so in a larger supercell, of 120 atoms whose images lie 13.6 Å apart, and corrected them likewise. That changed their energies by +0.02 eV at +3, −0.13 eV at +2, +0.03 eV at +1, +0.03 eV at 0, +0.03 eV at −1 and +0.07 eV at −2. DD-RSH-CAM wasn't run in that cell, and its energies at those charges are given the same changes. A still larger cell might move a level by up to as much again, either way.", "Not every state passed its checks in the larger supercell: at a charge of +4, not every run there finished and came to rest. So that cell gives no settled energy at a charge of +4. Any figure for that charge is only rough, and takes its change from the nearest states that passed, as +0.02 eV at +4. That leaves the list of stable charges and the level (+4/+3) unsettled.", "The structure changes from the first supercell to the larger, by about 0.3 Å at a charge of +3. So that change of energy includes a change of form, which the hybrid may not share, and the levels beside such a charge are less sure.", "As the Fermi level rises through the gap, the defect's charge seems to go from +4 to +3, then +2, then 0, then −1, then −2. (+4/+3) isn't settled, and came out 0.76 eV above the valence-band top and 5.53 eV below the conduction-band bottom. (+3/+2) lies 1.65 eV above the valence-band top and 4.64 eV below the conduction-band bottom. (+2/0) lies 2.45 eV above the valence-band top and 3.84 eV below the conduction-band bottom. It takes more than one electron at once, but there the charge +1 lies 0.01 eV higher, so near that a negative U isn't shown. (0/−1) lies 3.29 eV above the valence-band top and 3.00 eV below the conduction-band bottom. (−1/−2) lies 3.92 eV above the valence-band top and 2.37 eV below the conduction-band bottom.", "At a charge of 0, with two unpaired electrons and 75% of the atoms' spin on one Ir, it has 4 O at 1.89 to 2.05 Å, where La had 7 O at 2.36 to 2.73 Å (of which 3 O are now 3.56 to 3.87 Å away), and lies 1.1 Å off the site. At a charge of −1, with one unpaired electron and 83% of the atoms' spin on one Ir, it has 4 O at 1.98 to 2.12 Å, where La had 7 O at 2.36 to 2.73 Å (of which 3 O are now 3.65 to 3.89 Å away), and lies 1.2 Å off the site. At a charge of −2, it has 4 O at 2.06 to 2.18 Å, where La had 7 O at 2.36 to 2.73 Å (of which 3 O are now 3.75 to 3.99 Å away), and lies 1.3 Å off the site. At a charge of +2, with two unpaired electrons and 75% of the atoms' spin on one Ir, it has 6 O at 2.01 to 2.03 Å, where La had 7 O at 2.36 to 2.73 Å (of which 1 O is now 3.84 Å away), and lies 0.3 Å off the site, and one O atom has moved 1.1 Å away from the defect's site. At a charge of +3, with three unpaired electrons and 64% of the atoms' spin on one Ir, it has 6 O at 1.95 Å, where La had 7 O at 2.36 to 2.73 Å (of which 1 O is now 3.85 Å away), and lies 0.3 Å off the site, and one O atom has moved 1.2 Å away from the defect's site.", "The defect's own relaxation in DD-RSH-CAM gained 0.48 eV at +4, 0.12 eV at +3, 0.15 eV at +2, 0.05 eV at +1, 0.04 eV at 0, 0.04 eV at −1 and 0.05 eV at −2.", "No figures are given for its capture of a hole at a charge of −1, since this study doesn't settle them.", "No charge more positive than +4 was calculated, though it may reach one, so a level may be missing. Each charge's spin was chosen at a k-point that splits degenerate levels, and in PBEsol unless another came close there, so a higher one may be the true one. An electron that might trap itself beside it wasn't sought. Only the nearest neighbours are listed, so longer bonds may be left out.", "In the study in r²SCAN, the last hole at a charge of +4 is bound hardly more deeply, if at all, than one that traps itself in the perfect crystal, which gains 0.50 eV with its self-interaction avoided. So it may belong or pass to the host, and that charge may not be stable. In our tests on nine oxides of Zn, Cd or main-group metals, DD-RSH-CAM's gap was always wider than the measured one, by 0.7 eV on average. So this gap may be too wide, and levels may lie nearer one edge or both than is given."]}, "run_times": {"this_property": ["Our DFT code, r²SCAN DFPT permittivity and Born charges with their ground state (5 atoms, 144 k-points, further k-points of its own for the field's response): 5 s on 16 vCPUs (Intel Xeon).", "Our DFT code, RPA@r²SCAN dielectric matrix at one q-point with its ground state (5 atoms, 9 k-points, 738 empty bands, 150 eV screening cutoff): 7 s on 4 vCPUs (AMD EPYC).", "Our DFT code, DD-RSH-CAM single point (5 atoms, 75 k-points): 6 s on 16 vCPUs (AMD EPYC).", "Our DFT code, DD-RSH-CAM's screened stand-in single point with band energies (5 atoms, 75 k-points, bands at 7 k-points): 91 s on 16 vCPUs (AMD EPYC).", "Our DFT code, r²SCAN single point (5 atoms, 144 k-points): 5 s on 4 vCPUs (AMD EPYC).", "Our DFT code, HSE06 single point with band energies (5 atoms, 75 k-points, bands at 7 k-points): 27 s on 16 vCPUs (AMD EPYC).", "Our DFT code, r²SCAN single point with band energies (5 atoms, 288 k-points, bands at 4 k-points): 5 s on 4 vCPUs (AMD EPYC).", "Our DFT code, r²SCAN DFPT Γ-point phonons, permittivity and Born charges with their ground state (5 atoms, 144 k-points, further k-points of its own for the field's response): 17 s on 4 vCPUs (AMD EPYC).", "pydefect, finite-size charge corrections, 49 runs: 1 to 3 s each on 4 vCPUs, summing to 2.0 min.", "Its runs, timed or not, include those on the perfect crystal, and the semilocal search for the defect's structures."]}}